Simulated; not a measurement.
{"formula": "CoN2F2", "space_group": "P-3m1", "property": "magnetic ground state among collinear orders", "method": {"name": "r²SCAN+rVV10", "program": "dft", "known_error": "On insulators without a U in our tests, it told rightly whether a magnet has a net moment or is an antiferromagnet in 124 of 135, missed measured ordered moments by 0.4 μB on average, and gave an order to 9 of 22 that really have none. Its competing phases and elements may have used one too. Put on one zero, their energies agreed within 0.13 meV per atom in nine of ten, but about one magnetic run in fifty ended in another state."}, "notes": ["The moments are spins alone, and a site's is that within a sphere whose radius is about 0.4 of its atom's shortest bond.", "Without a U, the gap in r²SCAN+rVV10 of a compound with moments on an open d shell can be several times too narrow.", "The nearest spins form triangles, whose three spins can't all be opposed. So a non-collinear order, which this search leaves out, may be lower."], "caution": "Some of these results are doubtful; see the notes after them.", "values": {"magnetic_order": "antiferromagnetic", "kind_of_order_is_decided_in_this_method": true, "net_moment_μB_per_formula_unit": 0.0, "site_moments_μB": {"Co": [2.62, -2.62], "F": [0.03, -0.03]}, "list_of_orders": [{"order": "the ground state's order (spins opposed in 2/3 of the Co–Co pairs at 3.19 Å, 1/3 at 5.53 Å and all at 7.70 Å)", "energy_meV_per_magnetic_atom": -1.0}, {"order": "spins opposed in 2/3 of the Co–Co pairs at 3.19 Å, 1/3 at 5.53 Å and none at 7.70 Å", "energy_meV_per_magnetic_atom": -1.0}, {"order": "spins opposed in 2/3 of the Co–Co pairs at 3.19 Å, 1/3 at 5.53 Å and half at 7.70 Å", "energy_meV_per_magnetic_atom": -1.0}, {"order": "spins opposed in 2/3 of the Co–Co pairs at 3.19 Å, 2/3 at 5.53 Å and half at 7.70 Å", "energy_meV_per_magnetic_atom": -0.6}, {"order": "parallel spins", "energy_meV_per_magnetic_atom": 0}]}, "structure": {"cell": {"a": 3.197, "c": 7.674}, "sites": [["Co", "1a", 0, 0, 0], ["N", "2c", 0, 0, 0.4288], ["F", "2d", "1/3", "2/3", 0.1176]], "relaxed_in": "r²SCAN+rVV10", "starting_structure": "a calculated one from the Alexandria database"}, "ground_state": {"method": "r²SCAN+rVV10", "program": "dft", "energy_above_hull_meV_per_atom": 69}, "notes_on_the_results": {"notes": ["By their coarse meshes of k-points, the list's energies can be several meV off.", "The crystal's relaxation began in space group C2/m with 5 atoms in the primitive cell, and ended within 0.03 Å of the higher symmetry of space group P-3m1.", "Spins are opposed in 2/3 of the Co–Co pairs at 3.20 Å.", "This is the lowest state found from 14 collinear starts. The list's distances and energies, per Co, are from rougher runs with fewer k-points, on the structure relaxed from parallel spins. With the two compared states relaxed and with the full k-points, this state lies 1.5 meV per Co below parallel spins. The list leaves out further states, from −0.6 up."]}}